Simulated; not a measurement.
{"material": "amorphous Zr₀.₆Hf₀.₄O₁.₂₂N₀.₅₂ on 4H-SiC", "family": "amorphous insulators on GaN and silicon carbide", "design": {"channel": "4H-SiC", "host": "Zr", "guest": "Hf", "share": 0.4, "nitrogen": 0.3}, "what": "one periodic stack of amorphous Zr₀.₆Hf₀.₄O₁.₂₂N₀.₅₂ and 4H-SiC(0001), with two interfaces", "formula": "Hf14Zr21C120H24N22O49Si120", "method": "Quenched from the melt with the learned potential PET-MAD, and partly relaxed in r²SCAN with the channel's inner planes held. The barriers use this stack's line-up, HSE06 edges for the channel, and dielectric-dependent PBE0 edges for the vibrating glass. The channel is two mirrored halves, whose backs are capped with hydrogen and face each other across a gap.", "check_against_measurements": {"summary": "Barriers for holes were compared with 18 photoemission values from three groups, mostly of simple oxides on GaN. A change of insulator within one group's values was 0.63 eV off, against 1.03 eV for predicting no change, but among the metal oxides alone it was hardly better than predicting no change. Barriers for electrons failed the same check (1.6 eV off, no better than no change), and oxynitrides, the interface's own dipole and the other properties are unchecked.", "properties": {"barrier for holes": {"bar": "missed, with an error in a change of 0.63 eV, where 0.5 was allowed and predicting no change gives 1.03", "least_change_taken_as_resolved": "0.65 eV"}}, "failed": {"barrier for electrons": "an error in a change of 1.63 eV, against a bar of 0.50 and 1.60 for predicting no change"}}, "known_limit": "Against 12 measured cases on GaN and SiC, ten of this method's conduction edges were within about 0.8 eV, as often high as low. MgO's was about 3 eV too low, and that of an oxide of Al and Ti 1.5 eV too high. So a change in the barrier for electrons between insulators was no better than predicting none.", "caveats": ["By our own rule, a cell is partly crystallised if its cations' strongest Bragg peak is over half a perfect crystal's. Glassy ones have 0.15 to 0.4 of it, and some lie between.", "The hybrid's gaps of these glasses can miss those of real films by about 2 eV either way. Silica's is 9.9 eV against a measured 8.9 (Afanas'ev and Stesmans, 2000), and MgO's barriers on GaN are 2.3 eV for holes and 0.1 for electrons, against a measured 1.2 and 2.8 (Supardan and colleagues, 2019)."], "quench_ps": 13.8, "partly_crystallised": false, "strongest_bragg_peak_of_the_cations": 0.406, "barriers_ev": {"electrons": -0.194, "holes": 1.001}, "r2scan_gap_at_one_k_point_ev": 2.461, "largest_force_left_ev_angstrom": 0.064, "structure_from_learned_potential": {"lattice_angstrom": [[9.228, 5.328, 0.0], [-9.228, 5.328, 0.0], [0.0, 0.0, 43.953]], "sites_fractional": [["Si", 0.9955, 0.4997, 0.6228], ["Si", 0.1605, 0.8326, 0.6252], ["Si", 0.9995, 0.0001, 0.6235], ["Si", 0.1664, 0.3362, 0.6249], ["Si", 0.3325, 0.6671, 0.6239], ["Si", 0.332, 0.1697, 0.623], ["Si", 0.4962, 0.5041, 0.6232], ["Si", 0.6678, 0.8398, 0.6237], ["Si", 0.4966, 0.0032, 0.6236], ["Si", 0.6619, 0.3385, 0.6229], ["Si", 0.8286, 0.6681, 0.6254], ["Si", 0.8292, 0.1716, 0.6229], ["C", 0.165, 0.6685, 0.6099], ["C", 0.3293, 0.9995, 0.6099], ["C", 0.1643, 0.1684, 0.6099], ["C", 0.3297, 0.5014, 0.6088], ["C", 0.4991, 0.8368, 0.61], ["C", 0.4964, 0.3365, 0.6086], ["C", 0.6654, 0.6715, 0.6097], ["C", 0.8341, 0.0052, 0.6097], ["C", 0.6625, 0.1693, 0.6092], ["C", 0.8306, 0.5029, 0.6093], ["C", 0.9966, 0.8331, 0.6099], ["C", 0.9984, 0.334, 0.6097], ["Si", 0.1665, 0.6672, 0.5666], ["Si", 0.3324, 0.9994, 0.5665], ["Si", 0.1663, 0.1671, 0.5665], ["Si", 0.3324, 0.5, 0.5662], ["Si", 0.4997, 0.8337, 0.5665], ["Si", 0.4993, 0.3339, 0.566], ["Si", 0.6667, 0.6677, 0.5666], ["Si", 0.8336, 0.0008, 0.5663], ["Si", 0.6657, 0.167, 0.5661], ["Si", 0.8328, 0.5009, 0.5663], ["Si", 0.9994, 0.833, 0.5666], ["Si", 0.0, 0.3334, 0.5664], ["C", 0.1667, 0.5, 0.552], ["C", 0.3333, 0.8333, 0.552], ["C", 0.1667, 1.0, 0.552], ["C", 0.3333, 0.3333, 0.552], ["C", 0.5, 0.6667, 0.552], ["C", 0.5, 0.1667, 0.552], ["C", 0.6667, 0.5, 0.552], ["C", 0.8333, 0.8333, 0.552], ["C", 0.6667, 1.0, 0.552], ["C", 0.8333, 0.3333, 0.552], ["C", 0.0, 0.6667, 0.552], ["C", 0.0, 0.1667, 0.552], ["Si", 0.1667, 0.5, 0.5089], ["Si", 0.3333, 0.8333, 0.5089], ["Si", 0.1667, 1.0, 0.5089], ["Si", 0.3333, 0.3333, 0.5089], ["Si", 0.5, 0.6667, 0.5089], ["Si", 0.5, 0.1667, 0.5089], ["Si", 0.6667, 0.5, 0.5089], ["Si", 0.8333, 0.8333, 0.5089], ["Si", 0.6667, 1.0, 0.5089], ["Si", 0.8333, 0.3333, 0.5089], ["Si", 0.0, 0.6667, 0.5089], ["Si", 0.0, 0.1667, 0.5089], ["C", 0.1667, 0.6667, 0.4946], ["C", 0.3333, 0.0, 0.4946], ["C", 0.1667, 0.1667, 0.4946], ["C", 0.3333, 0.5, 0.4946], ["C", 0.5, 0.8333, 0.4946], ["C", 0.5, 0.3333, 0.4946], ["C", 0.6667, 0.6667, 0.4946], ["C", 0.8333, 0.0, 0.4946], ["C", 0.6667, 0.1667, 0.4946], ["C", 0.8333, 0.5, 0.4946], ["C", 0.0, 0.8333, 0.4946], ["C", 0.0, 0.3333, 0.4946], ["Si", 0.1667, 0.6667, 0.4516], ["Si", 0.3333, 0.0, 0.4516], ["Si", 0.1667, 0.1667, 0.4516], ["Si", 0.3333, 0.5, 0.4516], ["Si", 0.5, 0.8333, 0.4516], ["Si", 0.5, 0.3333, 0.4516], ["Si", 0.6667, 0.6667, 0.4516], ["Si", 0.8333, 0.0, 0.4516], ["Si", 0.6667, 0.1667, 0.4516], ["Si", 0.8333, 0.5, 0.4516], ["Si", 0.0, 0.8333, 0.4516], ["Si", 0.0, 0.3333, 0.4516], ["C", 1.0, 0.5, 0.4374], ["C", 0.1667, 0.8333, 0.4374], ["C", 0.0, 0.0, 0.4374], ["C", 0.1667, 0.3333, 0.4374], ["C", 0.3333, 0.6667, 0.4374], ["C", 0.3333, 0.1667, 0.4374], ["C", 0.5, 0.5, 0.4374], ["C", 0.6667, 0.8333, 0.4374], ["C", 0.5, 1.0, 0.4374], ["C", 0.6667, 0.3333, 0.4374], ["C", 0.8333, 0.6667, 0.4374], ["C", 0.8333, 0.1667, 0.4374], ["Si", 1.0, 0.5, 0.3943], ["Si", 0.1667, 0.8333, 0.3943], ["Si", 0.0, 0.0, 0.3943], ["Si", 0.1667, 0.3333, 0.3943], ["Si", 0.3333, 0.6667, 0.3943], ["Si", 0.3333, 0.1667, 0.3943], ["Si", 0.5, 0.5, 0.3943], ["Si", 0.6667, 0.8333, 0.3943], ["Si", 0.5, 1.0, 0.3943], ["Si", 0.6667, 0.3333, 0.3943], ["Si", 0.8333, 0.6667, 0.3943], ["Si", 0.8333, 0.1667, 0.3943], ["C", 0.1667, 0.6667, 0.38], ["C", 0.3333, 0.0, 0.38], ["C", 0.1667, 0.1667, 0.38], ["C", 0.3333, 0.5, 0.38], ["C", 0.5, 0.8333, 0.38], ["C", 0.5, 0.3333, 0.38], ["C", 0.6667, 0.6667, 0.38], ["C", 0.8333, 0.0, 0.38], ["C", 0.6667, 0.1667, 0.38], ["C", 0.8333, 0.5, 0.38], ["C", 0.0, 0.8333, 0.38], ["C", 0.0, 0.3333, 0.38], ["H", 0.1667, 0.6667, 0.3557], ["H", 0.3333, 0.0, 0.3557], ["H", 0.1667, 0.1667, 0.3557], ["H", 0.3333, 0.5, 0.3557], ["H", 0.5, 0.8333, 0.3557], ["H", 0.5, 0.3333, 0.3557], ["H", 0.6667, 0.6667, 0.3557], ["H", 0.8333, 0.0, 0.3557], ["H", 0.6667, 0.1667, 0.3557], ["H", 0.8333, 0.5, 0.3557], ["H", 0.0, 0.8333, 0.3557], ["H", 0.0, 0.3333, 0.3557], ["Si", 0.0007, 0.498, 0.0019], ["Si", 0.1723, 0.8409, 0.0014], ["Si", 0.0024, 0.0018, 0.9987], ["Si", 0.1637, 0.3291, 0.0008], ["Si", 0.3354, 0.6713, 0.9995], ["Si", 0.3387, 0.1711, 0.9996], ["Si", 0.5056, 0.4987, 0.9998], ["Si", 0.6698, 0.8338, 0.998], ["Si", 0.501, 0.9988, 0.9979], ["Si", 0.6708, 0.3331, 0.9998], ["Si", 0.8377, 0.6657, 0.998], ["Si", 0.8345, 0.1657, 0.9992], ["C", 0.1674, 0.6689, 0.0141], ["C", 0.3387, 0.0036, 0.0143], ["C", 0.1681, 0.1655, 0.0143], ["C", 0.3347, 0.5, 0.0131], ["C", 0.5042, 0.8348, 0.0134], ["C", 0.5055, 0.3343, 0.0146], ["C", 0.6714, 0.6686, 0.013], ["C", 0.835, 0.0001, 0.013], ["C", 0.668, 0.1652, 0.0132], ["C", 0.8347, 0.5001, 0.0145], ["C", 0.0011, 0.8347, 0.0136], ["C", 0.9988, 0.331, 0.0148], ["Si", 0.1669, 0.6673, 0.0574], ["Si", 0.3347, 0.0008, 0.0572], ["Si", 0.1668, 0.1661, 0.0572], ["Si", 0.3338, 0.5002, 0.0567], ["Si", 0.5011, 0.8337, 0.0567], ["Si", 0.501, 0.3335, 0.0573], ["Si", 0.6676, 0.6674, 0.0566], ["Si", 0.8334, 0.9998, 0.0567], ["Si", 0.6666, 0.1661, 0.0568], ["Si", 0.8331, 0.5002, 0.0574], ["Si", 0.9998, 0.8337, 0.0569], ["Si", 0.9993, 0.3325, 0.0577], ["C", 0.1667, 0.5, 0.0715], ["C", 0.3333, 0.8333, 0.0715], ["C", 0.1667, 1.0, 0.0715], ["C", 0.3333, 0.3333, 0.0715], ["C", 0.5, 0.6667, 0.0715], ["C", 0.5, 0.1667, 0.0715], ["C", 0.6667, 0.5, 0.0715], ["C", 0.8333, 0.8333, 0.0715], ["C", 0.6667, 1.0, 0.0715], ["C", 0.8333, 0.3333, 0.0715], ["C", 0.0, 0.6667, 0.0715], ["C", 0.0, 0.1667, 0.0715], ["Si", 0.1667, 0.5, 0.1146], ["Si", 0.3333, 0.8333, 0.1146], ["Si", 0.1667, 1.0, 0.1146], ["Si", 0.3333, 0.3333, 0.1146], ["Si", 0.5, 0.6667, 0.1146], ["Si", 0.5, 0.1667, 0.1146], ["Si", 0.6667, 0.5, 0.1146], ["Si", 0.8333, 0.8333, 0.1146], ["Si", 0.6667, 1.0, 0.1146], ["Si", 0.8333, 0.3333, 0.1146], ["Si", 0.0, 0.6667, 0.1146], ["Si", 0.0, 0.1667, 0.1146], ["C", 0.1667, 0.6667, 0.1289], ["C", 0.3333, 0.0, 0.1289], ["C", 0.1667, 0.1667, 0.1289], ["C", 0.3333, 0.5, 0.1289], ["C", 0.5, 0.8333, 0.1289], ["C", 0.5, 0.3333, 0.1289], ["C", 0.6667, 0.6667, 0.1289], ["C", 0.8333, 0.0, 0.1289], ["C", 0.6667, 0.1667, 0.1289], ["C", 0.8333, 0.5, 0.1289], ["C", 0.0, 0.8333, 0.1289], ["C", 0.0, 0.3333, 0.1289], ["Si", 0.1667, 0.6667, 0.1719], ["Si", 0.3333, 0.0, 0.1719], ["Si", 0.1667, 0.1667, 0.1719], ["Si", 0.3333, 0.5, 0.1719], ["Si", 0.5, 0.8333, 0.1719], ["Si", 0.5, 0.3333, 0.1719], ["Si", 0.6667, 0.6667, 0.1719], ["Si", 0.8333, 0.0, 0.1719], ["Si", 0.6667, 0.1667, 0.1719], ["Si", 0.8333, 0.5, 0.1719], ["Si", 0.0, 0.8333, 0.1719], ["Si", 0.0, 0.3333, 0.1719], ["C", 1.0, 0.5, 0.1861], ["C", 0.1667, 0.8333, 0.1861], ["C", 0.0, 0.0, 0.1861], ["C", 0.1667, 0.3333, 0.1861], ["C", 0.3333, 0.6667, 0.1861], ["C", 0.3333, 0.1667, 0.1861], ["C", 0.5, 0.5, 0.1861], ["C", 0.6667, 0.8333, 0.1861], ["C", 0.5, 1.0, 0.1861], ["C", 0.6667, 0.3333, 0.1861], ["C", 0.8333, 0.6667, 0.1861], ["C", 0.8333, 0.1667, 0.1861], ["Si", 1.0, 0.5, 0.2291], ["Si", 0.1667, 0.8333, 0.2291], ["Si", 0.0, 0.0, 0.2291], ["Si", 0.1667, 0.3333, 0.2291], ["Si", 0.3333, 0.6667, 0.2291], ["Si", 0.3333, 0.1667, 0.2291], ["Si", 0.5, 0.5, 0.2291], ["Si", 0.6667, 0.8333, 0.2291], ["Si", 0.5, 1.0, 0.2291], ["Si", 0.6667, 0.3333, 0.2291], ["Si", 0.8333, 0.6667, 0.2291], ["Si", 0.8333, 0.1667, 0.2291], ["C", 0.1667, 0.6667, 0.2435], ["C", 0.3333, 0.0, 0.2435], ["C", 0.1667, 0.1667, 0.2435], ["C", 0.3333, 0.5, 0.2435], ["C", 0.5, 0.8333, 0.2435], ["C", 0.5, 0.3333, 0.2435], ["C", 0.6667, 0.6667, 0.2435], ["C", 0.8333, 0.0, 0.2435], ["C", 0.6667, 0.1667, 0.2435], ["C", 0.8333, 0.5, 0.2435], ["C", 0.0, 0.8333, 0.2435], ["C", 0.0, 0.3333, 0.2435], ["H", 0.1667, 0.6667, 0.2678], ["H", 0.3333, 0.0, 0.2678], ["H", 0.1667, 0.1667, 0.2678], ["H", 0.3333, 0.5, 0.2678], ["H", 0.5, 0.8333, 0.2678], ["H", 0.5, 0.3333, 0.2678], ["H", 0.6667, 0.6667, 0.2678], ["H", 0.8333, 0.0, 0.2678], ["H", 0.6667, 0.1667, 0.2678], ["H", 0.8333, 0.5, 0.2678], ["H", 0.0, 0.8333, 0.2678], ["H", 0.0, 0.3333, 0.2678], ["O", 0.0041, 0.0079, 0.9608], ["O", 0.5415, 0.1696, 0.8457], ["Hf", 0.981, 0.8657, 0.8722], ["O", 0.8146, 0.1725, 0.6613], ["N", 0.1492, 0.8276, 0.6655], ["O", 0.9815, 0.5243, 0.906], ["Zr", 0.378, 0.2269, 0.7545], ["O", 0.9932, 0.4909, 0.9642], ["Zr", 0.1377, 0.6428, 0.8674], ["O", 0.0948, 0.4375, 0.8522], ["O", 0.1611, 0.0226, 0.7206], ["N", 0.8473, 0.6586, 0.9585], ["N", 0.4644, 0.597, 0.8341], ["Zr", 0.3365, 0.4664, 0.6934], ["O", 0.6743, 0.2564, 0.9051], ["O", 0.1961, 0.5269, 0.7195], ["O", 0.1669, 0.9884, 0.8435], ["O", 0.8317, 0.8258, 0.8429], ["N", 0.8607, 0.9012, 0.7218], ["O", 0.2968, 0.7586, 0.897], ["N", 0.3321, 0.6755, 0.9606], ["O", 0.0843, 0.8286, 0.9077], ["O", 0.6822, 0.3292, 0.9618], ["Zr", 0.6825, 0.7411, 0.7441], ["Hf", 0.6407, 0.2797, 0.8056], ["N", 0.7635, 0.6141, 0.7283], ["O", 0.3883, 0.7722, 0.7726], ["N", 0.296, 0.3079, 0.8524], ["N", 0.6565, 0.9789, 0.9038], ["N", 0.4819, 0.3278, 0.7939], ["Zr", 0.8367, 0.0082, 0.9262], ["O", 0.992, 0.9903, 0.6617], ["O", 0.6773, 0.0275, 0.716], ["Hf", 0.353, 0.1513, 0.8586], ["O", 0.2068, 0.4778, 0.796], ["O", 0.4965, 0.9878, 0.9608], ["O", 0.6342, 0.1422, 0.7722], ["Zr", 0.6971, 0.1206, 0.8687], ["N", 0.9038, 0.1252, 0.7818], ["Hf", 0.9471, 0.7856, 0.6981], ["Zr", 0.6614, 0.1993, 0.689], ["O", 0.9105, 0.2204, 0.9006], ["O", 0.8219, 0.8258, 0.9062], ["O", 0.1753, 0.8545, 0.9633], ["Zr", 0.1936, 0.5917, 0.7624], ["Zr", 0.3477, 0.3979, 0.8094], ["Zr", 0.4663, 0.7755, 0.8181], ["Zr", 0.8719, 0.0415, 0.6885], ["O", 0.3289, 0.1611, 0.6601], ["Zr", 0.1435, 0.8584, 0.8045], ["O", 0.0558, 0.0742, 0.8986], ["O", 0.034, 0.6719, 0.7194], ["O", 0.6783, 0.8696, 0.6615], ["Hf", 0.0373, 0.0665, 0.755], ["O", 0.1531, 0.3266, 0.9637], ["N", 0.5825, 0.4716, 0.9001], ["N", 0.5135, 0.6751, 0.7163], ["N", 0.3386, 0.6685, 0.6635], ["Hf", 0.0981, 0.2647, 0.8762], ["N", 0.8171, 0.6647, 0.6644], ["O", 0.4959, 0.6652, 0.9123], ["O", 0.7715, 0.4752, 0.7898], ["O", 0.8133, 0.2933, 0.8304], ["O", 0.8384, 0.1669, 0.9608], ["Zr", 0.3266, 0.4962, 0.9453], ["O", 0.9663, 0.3978, 0.7673], ["Hf", 0.5035, 0.8208, 0.6898], ["O", 0.1755, 0.3417, 0.6622], ["O", 0.2507, 0.4285, 0.9019], ["Hf", 0.9922, 0.317, 0.8116], ["Hf", 0.5179, 0.2911, 0.9292], ["O", 0.6802, 0.8392, 0.9594], ["Zr", 0.1493, 0.641, 0.6858], ["N", 0.5102, 0.4926, 0.9607], ["Hf", 0.0273, 0.675, 0.9396], ["Zr", 0.4627, 0.8391, 0.927], ["Zr", 0.6746, 0.6452, 0.9309], ["Hf", 0.4482, 0.9696, 0.7533], ["O", 0.0136, 0.7132, 0.8495], ["N", 0.2159, 0.2461, 0.7704], ["N", 0.3126, 0.0047, 0.7766], ["Zr", 0.8073, 0.9521, 0.8149], ["O", 0.7818, 0.3449, 0.7229], ["O", 0.9952, 0.911, 0.7863], ["O", 0.6502, 0.8023, 0.7861], ["O", 0.4976, 0.0101, 0.6624], ["O", 0.9971, 0.4959, 0.6599], ["Hf", 0.8739, 0.5325, 0.7516], ["Zr", 0.8497, 0.3314, 0.9309], ["O", 0.4373, 0.3735, 0.7172], ["O", 0.3468, 0.8494, 0.7135], ["Zr", 0.2948, 0.012, 0.6903], ["O", 0.4781, 0.1313, 0.7194], ["N", 0.6551, 0.341, 0.6618], ["Zr", 0.188, 0.0321, 0.9334], ["N", 0.636, 0.9598, 0.8354], ["N", 0.4911, 0.5065, 0.6616], ["O", 0.9802, 0.1919, 0.7208], ["O", 0.0696, 0.6748, 0.7772], ["Hf", 0.8306, 0.1991, 0.7482], ["O", 0.9619, 0.1504, 0.8412], ["Zr", 0.6388, 0.4948, 0.6886], ["N", 0.3567, 0.1294, 0.9025], ["O", 0.2714, 0.7648, 0.8302], ["N", 0.345, 0.1767, 0.9611], ["Hf", 0.4431, 0.515, 0.8771]]}, "structure_after_r2scan": {"lattice_angstrom": [[9.228, 5.328, 0.0], [-9.228, 5.328, 0.0], [0.0, 0.0, 43.953]], "sites_fractional": [["Si", 0.9956, 0.4978, 0.623], ["Si", 0.16, 0.8305, 0.6253], ["Si", 0.9995, 0.9983, 0.6234], ["Si", 0.1664, 0.3343, 0.6248], ["Si", 0.3324, 0.6648, 0.624], ["Si", 0.3315, 0.1678, 0.623], ["Si", 0.4961, 0.5014, 0.6232], ["Si", 0.6676, 0.8378, 0.6235], ["Si", 0.4966, 0.0015, 0.6235], ["Si", 0.6622, 0.3368, 0.623], ["Si", 0.829, 0.6666, 0.6254], ["Si", 0.8297, 0.17, 0.6229], ["C", 0.1649, 0.6666, 0.61], ["C", 0.3292, 0.998, 0.6099], ["C", 0.1642, 0.1667, 0.6098], ["C", 0.3298, 0.4996, 0.6088], ["C", 0.4989, 0.8351, 0.61], ["C", 0.4964, 0.3343, 0.6086], ["C", 0.6652, 0.6697, 0.6097], ["C", 0.834, 0.0035, 0.6097], ["C", 0.6629, 0.1678, 0.6093], ["C", 0.8311, 0.5015, 0.6094], ["C", 0.9967, 0.8318, 0.6098], ["C", 0.9985, 0.3326, 0.6096], ["Si", 0.1665, 0.6669, 0.5667], ["Si", 0.3323, 0.999, 0.5666], ["Si", 0.1662, 0.1668, 0.5665], ["Si", 0.3325, 0.4997, 0.5663], ["Si", 0.4996, 0.8333, 0.5665], ["Si", 0.4993, 0.3334, 0.5661], ["Si", 0.6666, 0.6673, 0.5666], ["Si", 0.8337, 0.0006, 0.5663], ["Si", 0.6658, 0.1668, 0.5662], ["Si", 0.8329, 0.5006, 0.5664], ["Si", 0.9994, 0.8326, 0.5666], ["Si", 0.0, 0.3331, 0.5664], ["C", 0.1667, 0.5, 0.552], ["C", 0.3333, 0.8333, 0.552], ["C", 0.1667, 1.0, 0.552], ["C", 0.3333, 0.3333, 0.552], ["C", 0.5, 0.6667, 0.552], ["C", 0.5, 0.1667, 0.552], ["C", 0.6667, 0.5, 0.552], ["C", 0.8333, 0.8333, 0.552], ["C", 0.6667, 1.0, 0.552], ["C", 0.8333, 0.3333, 0.552], ["C", 0.0, 0.6667, 0.552], ["C", 0.0, 0.1667, 0.552], ["Si", 0.1667, 0.5, 0.5089], ["Si", 0.3333, 0.8333, 0.5089], ["Si", 0.1667, 1.0, 0.5089], ["Si", 0.3333, 0.3333, 0.5089], ["Si", 0.5, 0.6667, 0.5089], ["Si", 0.5, 0.1667, 0.5089], ["Si", 0.6667, 0.5, 0.5089], ["Si", 0.8333, 0.8333, 0.5089], ["Si", 0.6667, 1.0, 0.5089], ["Si", 0.8333, 0.3333, 0.5089], ["Si", 0.0, 0.6667, 0.5089], ["Si", 0.0, 0.1667, 0.5089], ["C", 0.1667, 0.6667, 0.4946], ["C", 0.3333, 0.0, 0.4946], ["C", 0.1667, 0.1667, 0.4946], ["C", 0.3333, 0.5, 0.4946], ["C", 0.5, 0.8333, 0.4946], ["C", 0.5, 0.3333, 0.4946], ["C", 0.6667, 0.6667, 0.4946], ["C", 0.8333, 0.0, 0.4946], ["C", 0.6667, 0.1667, 0.4946], ["C", 0.8333, 0.5, 0.4946], ["C", 0.0, 0.8333, 0.4946], ["C", 0.0, 0.3333, 0.4946], ["Si", 0.1667, 0.6667, 0.4516], ["Si", 0.3333, 0.0, 0.4516], ["Si", 0.1667, 0.1667, 0.4516], ["Si", 0.3333, 0.5, 0.4516], ["Si", 0.5, 0.8333, 0.4516], ["Si", 0.5, 0.3333, 0.4516], ["Si", 0.6667, 0.6667, 0.4516], ["Si", 0.8333, 0.0, 0.4516], ["Si", 0.6667, 0.1667, 0.4516], ["Si", 0.8333, 0.5, 0.4516], ["Si", 0.0, 0.8333, 0.4516], ["Si", 0.0, 0.3333, 0.4516], ["C", 1.0, 0.5, 0.4374], ["C", 0.1667, 0.8333, 0.4374], ["C", 0.0, 0.0, 0.4374], ["C", 0.1667, 0.3333, 0.4374], ["C", 0.3333, 0.6667, 0.4374], ["C", 0.3333, 0.1667, 0.4374], ["C", 0.5, 0.5, 0.4374], ["C", 0.6667, 0.8333, 0.4374], ["C", 0.5, 1.0, 0.4374], ["C", 0.6667, 0.3333, 0.4374], ["C", 0.8333, 0.6667, 0.4374], ["C", 0.8333, 0.1667, 0.4374], ["Si", 1.0, 0.5, 0.3943], ["Si", 0.1667, 0.8333, 0.3943], ["Si", 0.0, 0.0, 0.3943], ["Si", 0.1667, 0.3333, 0.3943], ["Si", 0.3333, 0.6667, 0.3943], ["Si", 0.3333, 0.1667, 0.3943], ["Si", 0.5, 0.5, 0.3943], ["Si", 0.6667, 0.8333, 0.3943], ["Si", 0.5, 1.0, 0.3943], ["Si", 0.6667, 0.3333, 0.3943], ["Si", 0.8333, 0.6667, 0.3943], ["Si", 0.8333, 0.1667, 0.3943], ["C", 0.1667, 0.6667, 0.38], ["C", 0.3333, 0.0, 0.38], ["C", 0.1667, 0.1667, 0.38], ["C", 0.3333, 0.5, 0.38], ["C", 0.5, 0.8333, 0.38], ["C", 0.5, 0.3333, 0.38], ["C", 0.6667, 0.6667, 0.38], ["C", 0.8333, 0.0, 0.38], ["C", 0.6667, 0.1667, 0.38], ["C", 0.8333, 0.5, 0.38], ["C", 0.0, 0.8333, 0.38], ["C", 0.0, 0.3333, 0.38], ["H", 0.1667, 0.6667, 0.3557], ["H", 0.3333, 0.0, 0.3557], ["H", 0.1667, 0.1667, 0.3557], ["H", 0.3333, 0.5, 0.3557], ["H", 0.5, 0.8333, 0.3557], ["H", 0.5, 0.3333, 0.3557], ["H", 0.6667, 0.6667, 0.3557], ["H", 0.8333, 0.0, 0.3557], ["H", 0.6667, 0.1667, 0.3557], ["H", 0.8333, 0.5, 0.3557], ["H", 0.0, 0.8333, 0.3557], ["H", 0.0, 0.3333, 0.3557], ["Si", 0.9996, 0.4954, 0.0021], ["Si", 0.1716, 0.8389, 0.0017], ["Si", 0.0021, 0.0004, 0.999], ["Si", 0.1634, 0.3277, 0.0009], ["Si", 0.3346, 0.669, 0.9996], ["Si", 0.3378, 0.1689, 0.9998], ["Si", 0.5053, 0.4965, 0.9997], ["Si", 0.6694, 0.8324, 0.9981], ["Si", 0.5001, 0.9969, 0.9982], ["Si", 0.6705, 0.3312, 1.0], ["Si", 0.8381, 0.6641, 0.9983], ["Si", 0.8342, 0.1641, 0.9992], ["C", 0.1667, 0.667, 0.0142], ["C", 0.3381, 0.0018, 0.0145], ["C", 0.1678, 0.1645, 0.0144], ["C", 0.3346, 0.4985, 0.0133], ["C", 0.5035, 0.833, 0.0135], ["C", 0.505, 0.3325, 0.0146], ["C", 0.671, 0.6671, 0.0129], ["C", 0.8346, 0.9986, 0.0131], ["C", 0.6677, 0.1635, 0.0132], ["C", 0.8343, 0.4982, 0.0146], ["C", 0.0012, 0.8337, 0.0138], ["C", 0.9987, 0.3294, 0.0149], ["Si", 0.1667, 0.6669, 0.0574], ["Si", 0.3346, 0.0006, 0.0572], ["Si", 0.1667, 0.1659, 0.0572], ["Si", 0.3339, 0.4998, 0.0568], ["Si", 0.501, 0.8334, 0.0567], ["Si", 0.501, 0.3331, 0.0573], ["Si", 0.6676, 0.667, 0.0565], ["Si", 0.8333, 0.9996, 0.0567], ["Si", 0.6665, 0.1657, 0.0567], ["Si", 0.8329, 0.4998, 0.0574], ["Si", 0.9997, 0.8334, 0.057], ["Si", 0.9992, 0.3321, 0.0576], ["C", 0.1667, 0.5, 0.0715], ["C", 0.3333, 0.8333, 0.0715], ["C", 0.1667, 1.0, 0.0715], ["C", 0.3333, 0.3333, 0.0715], ["C", 0.5, 0.6667, 0.0715], ["C", 0.5, 0.1667, 0.0715], ["C", 0.6667, 0.5, 0.0715], ["C", 0.8333, 0.8333, 0.0715], ["C", 0.6667, 1.0, 0.0715], ["C", 0.8333, 0.3333, 0.0715], ["C", 0.0, 0.6667, 0.0715], ["C", 0.0, 0.1667, 0.0715], ["Si", 0.1667, 0.5, 0.1146], ["Si", 0.3333, 0.8333, 0.1146], ["Si", 0.1667, 1.0, 0.1146], ["Si", 0.3333, 0.3333, 0.1146], ["Si", 0.5, 0.6667, 0.1146], ["Si", 0.5, 0.1667, 0.1146], ["Si", 0.6667, 0.5, 0.1146], ["Si", 0.8333, 0.8333, 0.1146], ["Si", 0.6667, 1.0, 0.1146], ["Si", 0.8333, 0.3333, 0.1146], ["Si", 0.0, 0.6667, 0.1146], ["Si", 0.0, 0.1667, 0.1146], ["C", 0.1667, 0.6667, 0.1289], ["C", 0.3333, 0.0, 0.1289], ["C", 0.1667, 0.1667, 0.1289], ["C", 0.3333, 0.5, 0.1289], ["C", 0.5, 0.8333, 0.1289], ["C", 0.5, 0.3333, 0.1289], ["C", 0.6667, 0.6667, 0.1289], ["C", 0.8333, 0.0, 0.1289], ["C", 0.6667, 0.1667, 0.1289], ["C", 0.8333, 0.5, 0.1289], ["C", 0.0, 0.8333, 0.1289], ["C", 0.0, 0.3333, 0.1289], ["Si", 0.1667, 0.6667, 0.1719], ["Si", 0.3333, 0.0, 0.1719], ["Si", 0.1667, 0.1667, 0.1719], ["Si", 0.3333, 0.5, 0.1719], ["Si", 0.5, 0.8333, 0.1719], ["Si", 0.5, 0.3333, 0.1719], ["Si", 0.6667, 0.6667, 0.1719], ["Si", 0.8333, 0.0, 0.1719], ["Si", 0.6667, 0.1667, 0.1719], ["Si", 0.8333, 0.5, 0.1719], ["Si", 0.0, 0.8333, 0.1719], ["Si", 0.0, 0.3333, 0.1719], ["C", 1.0, 0.5, 0.1861], ["C", 0.1667, 0.8333, 0.1861], ["C", 0.0, 0.0, 0.1861], ["C", 0.1667, 0.3333, 0.1861], ["C", 0.3333, 0.6667, 0.1861], ["C", 0.3333, 0.1667, 0.1861], ["C", 0.5, 0.5, 0.1861], ["C", 0.6667, 0.8333, 0.1861], ["C", 0.5, 1.0, 0.1861], ["C", 0.6667, 0.3333, 0.1861], ["C", 0.8333, 0.6667, 0.1861], ["C", 0.8333, 0.1667, 0.1861], ["Si", 1.0, 0.5, 0.2291], ["Si", 0.1667, 0.8333, 0.2291], ["Si", 0.0, 0.0, 0.2291], ["Si", 0.1667, 0.3333, 0.2291], ["Si", 0.3333, 0.6667, 0.2291], ["Si", 0.3333, 0.1667, 0.2291], ["Si", 0.5, 0.5, 0.2291], ["Si", 0.6667, 0.8333, 0.2291], ["Si", 0.5, 1.0, 0.2291], ["Si", 0.6667, 0.3333, 0.2291], ["Si", 0.8333, 0.6667, 0.2291], ["Si", 0.8333, 0.1667, 0.2291], ["C", 0.1667, 0.6667, 0.2435], ["C", 0.3333, 0.0, 0.2435], ["C", 0.1667, 0.1667, 0.2435], ["C", 0.3333, 0.5, 0.2435], ["C", 0.5, 0.8333, 0.2435], ["C", 0.5, 0.3333, 0.2435], ["C", 0.6667, 0.6667, 0.2435], ["C", 0.8333, 0.0, 0.2435], ["C", 0.6667, 0.1667, 0.2435], ["C", 0.8333, 0.5, 0.2435], ["C", 0.0, 0.8333, 0.2435], ["C", 0.0, 0.3333, 0.2435], ["H", 0.1667, 0.6667, 0.2678], ["H", 0.3333, 0.0, 0.2678], ["H", 0.1667, 0.1667, 0.2678], ["H", 0.3333, 0.5, 0.2678], ["H", 0.5, 0.8333, 0.2678], ["H", 0.5, 0.3333, 0.2678], ["H", 0.6667, 0.6667, 0.2678], ["H", 0.8333, 0.0, 0.2678], ["H", 0.6667, 0.1667, 0.2678], ["H", 0.8333, 0.5, 0.2678], ["H", 0.0, 0.8333, 0.2678], ["H", 0.0, 0.3333, 0.2678], ["O", 0.0036, 0.0054, 0.961], ["O", 0.5433, 0.1642, 0.8465], ["Hf", 0.983, 0.8608, 0.8722], ["O", 0.8153, 0.1696, 0.6611], ["N", 0.1492, 0.8233, 0.6655], ["O", 0.9827, 0.5189, 0.9064], ["Zr", 0.3803, 0.2224, 0.7549], ["O", 0.9918, 0.4863, 0.9644], ["Zr", 0.1395, 0.6354, 0.8674], ["O", 0.0948, 0.4297, 0.8517], ["O", 0.1546, 0.0075, 0.7197], ["N", 0.8507, 0.6577, 0.9588], ["N", 0.4645, 0.5916, 0.8346], ["Zr", 0.3351, 0.46, 0.6932], ["O", 0.6727, 0.2512, 0.9056], ["O", 0.1989, 0.5235, 0.7195], ["O", 0.1681, 0.9827, 0.8438], ["O", 0.8335, 0.8181, 0.843], ["N", 0.8597, 0.8959, 0.7215], ["O", 0.2948, 0.7534, 0.8978], ["N", 0.3302, 0.6704, 0.9607], ["O", 0.0802, 0.8238, 0.9086], ["O", 0.6817, 0.3266, 0.962], ["Zr", 0.6831, 0.7357, 0.7442], ["Hf", 0.6416, 0.2696, 0.8059], ["N", 0.7652, 0.6098, 0.7286], ["O", 0.3893, 0.7678, 0.7726], ["N", 0.3012, 0.3048, 0.8529], ["N", 0.6557, 0.9741, 0.9043], ["N", 0.4823, 0.3194, 0.7945], ["Zr", 0.8391, 0.0055, 0.9262], ["O", 0.9924, 0.9879, 0.6615], ["O", 0.6787, 0.026, 0.7151], ["Hf", 0.3539, 0.1454, 0.8587], ["O", 0.2097, 0.4707, 0.7954], ["O", 0.4944, 0.9849, 0.9611], ["O", 0.6345, 0.1343, 0.7724], ["Zr", 0.6963, 0.1162, 0.8694], ["N", 0.9015, 0.1159, 0.781], ["Hf", 0.9513, 0.7838, 0.6985], ["Zr", 0.6622, 0.1967, 0.6886], ["O", 0.9084, 0.2145, 0.8999], ["O", 0.8203, 0.821, 0.9062], ["O", 0.1748, 0.8509, 0.9638], ["Zr", 0.1946, 0.5869, 0.7624], ["Zr", 0.3515, 0.394, 0.8099], ["Zr", 0.4697, 0.7713, 0.8181], ["Zr", 0.8709, 0.0364, 0.6882], ["O", 0.3278, 0.1585, 0.6602], ["Zr", 0.144, 0.8524, 0.8043], ["O", 0.054, 0.07, 0.899], ["O", 0.035, 0.6661, 0.7197], ["O", 0.6775, 0.8655, 0.6613], ["Hf", 0.037, 0.06, 0.7547], ["O", 0.154, 0.3253, 0.9638], ["N", 0.5855, 0.4693, 0.9007], ["N", 0.5142, 0.6713, 0.7165], ["N", 0.3391, 0.6641, 0.6636], ["Hf", 0.0993, 0.2594, 0.8758], ["N", 0.8195, 0.6634, 0.6646], ["O", 0.4946, 0.6602, 0.9126], ["O", 0.7711, 0.463, 0.7897], ["O", 0.815, 0.2809, 0.8298], ["O", 0.8384, 0.1644, 0.9609], ["Zr", 0.326, 0.4924, 0.9449], ["O", 0.9684, 0.3909, 0.767], ["Hf", 0.5038, 0.8161, 0.6895], ["O", 0.1744, 0.3383, 0.6621], ["O", 0.2507, 0.4224, 0.9018], ["Hf", 0.9949, 0.3079, 0.8109], ["Hf", 0.5177, 0.288, 0.9295], ["O", 0.6794, 0.8367, 0.9595], ["Zr", 0.1496, 0.6367, 0.6859], ["N", 0.5079, 0.4869, 0.9606], ["Hf", 0.0302, 0.6714, 0.94], ["Zr", 0.4624, 0.8355, 0.9277], ["Zr", 0.6768, 0.6434, 0.9316], ["Hf", 0.4487, 0.9641, 0.753], ["O", 0.0143, 0.706, 0.8508], ["N", 0.2163, 0.2378, 0.7705], ["N", 0.3135, 0.9984, 0.7768], ["Zr", 0.8102, 0.945, 0.815], ["O", 0.7801, 0.3395, 0.723], ["O", 0.9956, 0.9052, 0.7863], ["O", 0.6501, 0.7952, 0.7868], ["O", 0.4968, 0.0072, 0.6623], ["O", 0.997, 0.4934, 0.6601], ["Hf", 0.8734, 0.5257, 0.7517], ["Zr", 0.8493, 0.3274, 0.9311], ["O", 0.4356, 0.37, 0.7175], ["O", 0.3477, 0.8449, 0.7131], ["Zr", 0.2967, 0.0092, 0.6897], ["O", 0.4767, 0.1264, 0.7195], ["N", 0.6558, 0.34, 0.662], ["Zr", 0.1862, 0.0272, 0.9341], ["N", 0.6396, 0.9549, 0.8358], ["N", 0.4912, 0.5016, 0.6616], ["O", 0.9809, 0.1848, 0.7206], ["O", 0.0685, 0.6668, 0.778], ["Hf", 0.8315, 0.1941, 0.7476], ["O", 0.9748, 0.1445, 0.8396], ["Zr", 0.6418, 0.4953, 0.6882], ["N", 0.3549, 0.1268, 0.9027], ["O", 0.273, 0.7599, 0.8305], ["N", 0.3431, 0.1731, 0.9612], ["Hf", 0.4462, 0.5108, 0.8775]]}, "definitions": "The barrier for holes is the channel's valence edge less the insulator's, and that for electrons is the insulator's conduction edge less the channel's. By our own rule, the glass's valence edge passes over one filled level for every 20 anions, which in oxides usually puts it 0.2 to 0.7 eV under the highest, and with nitrogen can put it further. Its conduction edge passes over up to as many empty levels that are spread over fewer than ten atoms.", "run_times": ["r²SCAN and HSE06 on the channel's crystal (8 atoms): 8 s on 16 vCPUs (Intel Xeon).", "melt, quench and vibrations of the glass with PET-MAD, 6 runs (104 atoms): 1,977 to 2,547 s each on 4 vCPUs (AMD EPYC).", "r²SCAN relaxation of the glass in the DFT code, 6 runs (104 atoms): 116 to 1,051 s each on 16 vCPUs (AMD EPYC, Intel Xeon).", "levels of the glass in the DFT code, once with HSE06 and twice with dielectric-dependent PBE0, 6 runs (104 atoms): 361 to 613 s each on 16 vCPUs (AMD EPYC, Intel Xeon).", "melt and quench of the insulator on the channel with PET-MAD, 10 runs (274 atoms): 1,309 to 3,996 s each on 16 vCPUs (AMD EPYC).", "r²SCAN relaxation of the stack in the DFT code, 10 runs (370 atoms): 213 to 628 s each on 16 vCPUs (AMD EPYC, Intel Xeon)."]}